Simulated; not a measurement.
{"formula": "Rb2Co2NpS4", "space_group": "C2/m", "property": "Bader charges", "method": {"name": "r²SCAN, with Bader's analysis of the density", "program": "our DFT code", "known_error": "In our tests on over 100 crystals, our DFT code's and VASP's mean charges of an element differed by 0.01 e in the median, and by about 0.3 e at most, in perchlorates, where our DFT code's match a calculation with all the electrons."}, "notes": ["Sites are numbered by element in the order of the structure's list, and are given only where an element's atoms differ by 0.05 e or more.", "A Bader charge is not an oxidation state: in a salt it's usually smaller, and in an alloy it also counts how the atoms share the space.", "Our own script averages the atoms' charges, and gives any maximum of the density on a bond between two like atoms of a non-metal or metalloid to those atoms.", "Electrons between the atoms, as in an electride, count as an atom's unless the density has a maximum there.", "The values leave out spin–orbit coupling.", "The remaining notes are on the crystal's structure and ground state.", "A partly filled 5f shell has several states in r²SCAN, and a calculation can end in one that is up to 0.1 eV per atom above the lowest, with another gap and another ranking of the magnetic orders. In our tests, r²SCAN's volumes for metals with moments on uranium, plutonium or americium ran from 6% too small to 15% too large.", "The ground state's moments on neptunium are the spins alone, without the orbital moments that spin–orbit coupling brings. The real moments on neptunium, and their order, may be quite different, and in many such metals they vanish.", "DFT can miss strong correlation in the 5f bands of neptunium, so the real states at the Fermi level may be quite different.", "r²SCAN can give a metal moments that are too large, or that the real one lacks, and can choose the wrong order.", "r²SCAN puts the magnetic metals Cr, Fe and Co too low in energy beside many of their compounds, so this crystal's energy above the hull may be too high."], "caution": "The crystal's structure or ground state is in some doubt; see the notes after the results.", "values": {"mean_charges_e": {"Rb": 0.81, "Co": 0.67, "Np": 1.86, "S": -1.2}, "charges_of_unlike_sites_e": {"S1": -1.16, "S2": -1.25}, "mean_basin_volumes_Å3": {"Rb": 27.2, "Co": 13.0, "Np": 19.9, "S": 28.6}}, "structure": {"cell": {"a": 14.636, "b": 3.962, "c": 7.845, "beta": 109.15}, "sites": [["Rb", "4i", 0.1317, 0, 0.5518], ["Co", "4i", 0.3144, 0, 0.0034], ["Np", "2a", 0, 0, 0], ["S", "4i", 0.2022, 0, 0.1617], ["S", "4i", 0.4715, 0, 0.2229]], "relaxed_in": "r²SCAN", "starting_structure": "a calculated one from the Alexandria database"}, "ground_state": {"method": "r²SCAN", "program": "our DFT code", "energy_above_hull_meV_per_atom": 30, "magnetic_order": "ferrimagnetic", "kind_of_order_is_decided_in_this_method": false}, "notes_on_the_results": {"notes": ["The remaining notes are on the crystal's structure and ground state.", "The magnetic order is undecided, since the lowest states are too close to rank with confidence."]}, "run_times": {"this_property": ["Our DFT code, r²SCAN single point with Bader charges (9 atoms, 640 k-points, spin-polarised): 7.2 min on 16 vCPUs (Intel Xeon)."]}}